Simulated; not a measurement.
{"formula": "BaIrO2", "space_group": "Cmcm", "property": "surface energy and work function", "of": {"face": "(0 0 1)", "termination": "half a plane of Ir, with BaO2 at 1.29 Å beneath it as cut"}, "method": {"name": "r²SCAN on a slab", "program": "dft", "known_error": "In our r²SCAN tests on four faces of Fe and Ni, work functions were 0.25 to 1.0 eV too low, and Fe's mean surface energy matched measurement; other magnets' are untested."}, "notes": ["The slab was started in the crystal's magnetic order, and no other was tried at the face.", "The surface stress is rough: in our test on one face of a metal, it went from 0.8 to 1.9 N/m with the mesh and the thickness.", "The cut leaves half of one plane on each side, and a face that ends in a whole plane can have very different values.", "The cut breaks 14.9 Ba–O (3.06 Å), 7.5 Ir–O (2.03 Å) and 3.7 Ir–Ir (2.58 Å) bonds per nm², for the two new faces together.", "The slab is bare and stoichiometric. A learned potential (PET-OMat) chose its cut and starting positions, from which r²SCAN relaxed it, with its middle held. A reconstruction may have been missed, and no other thickness was tried.", "The values leave out spin–orbit coupling.", "The remaining notes are on the crystal's structure and ground state.", "Without a U, r²SCAN can turn an insulating oxide or halide with moments into a metal.", "r²SCAN can give a metal moments that are too large, or that the real one lacks, and can choose the wrong order."], "caution": "Some of these results are doubtful; see the notes after them.", "structure": {"cell": {"a": 5.687, "b": 9.411, "c": 5.165}, "sites": [["Ba", "4c", 0, 0.3473, 0.25], ["Ir", "4a", 0, 0, 0], ["O", "8g", 0.2291, 0.0921, 0.25]], "relaxed_in": "r²SCAN", "starting_structure": "a calculated one from the Alexandria database", "slab": {"atoms": 64, "thickness_A": 10.3, "surface_cell": {"a": 9.74, "b": 11.0, "gamma": 92.3}}}, "values": {"surface_energy_J_per_m2": 1.19, "work_function_eV": 3.7, "tensile_surface_stress_averaged_over_directions_N_per_m": -0.8, "outer_atoms_move_out_from_slab_middle_A": {"Ir": {"least": -0.22, "greatest": 0.22}}}, "ground_state": {"method": "r²SCAN", "program": "dft", "energy_above_hull_meV_per_atom": 112, "magnetic_order": "antiferromagnetic", "kind_of_order_is_decided_in_this_method": false}, "notes_on_the_results": {"notes": ["Relaxing moves Ir atoms by up to 2.5 Å, so the values are of a face that has rearranged, and may no longer end as it was cut.", "The slab has a gap of 0.14 eV, at whose middle the Fermi level is taken.", "The remaining notes are on the crystal's structure and ground state.", "The magnetic order is undecided, since the lowest states are too close to rank with confidence.", "Spin–orbit coupling takes the ground state's density of states at the Fermi level from 0.23 to 0.35 per eV per atom.", "Spin–orbit coupling takes the ground state's largest spin moment from 0.23 to 0.15 μB."]}, "run_times": {"this_property": ["The learned potential PET-OMat, first guess at the structure, which DFT may not use (32 atoms): 14 s on 4 vCPUs (AMD EPYC).", "The learned potential PET-OMat, screening and relaxations of candidate slabs, 4 runs: from 2.5 min (at most 143 atoms, 1 face) to 5.6 min (at most 96 atoms, 7 faces) on 16 vCPUs, summing to 16 min.", "r²SCAN relaxation in a fixed cell (64 atoms, 28 k-points, spin-polarised, cell with vacuum, 5 steps): 10 s on one H100 GPU.", "r²SCAN relaxation in a fixed cell, 2 runs (spin-polarised, cell with vacuum): 3.1 min (96 atoms, 14 k-points, 5 steps) and 6.1 min (64 atoms, 16 k-points, 7 steps) on 16 vCPUs.", "r²SCAN single point (64 atoms, 55 k-points, spin-polarised, cell with vacuum): 9 s on one H100 GPU.", "r²SCAN single point, 5 runs (spin-polarised): from 87 s (32 atoms, 385 k-points) to 5.8 min (64 atoms, 30 k-points, cell with vacuum) on 16 vCPUs (AMD EPYC), summing to 13 min.", "r²SCAN single point with band energies (64 atoms, 30 k-points, bands at 14 k-points, spin-polarised, cell with vacuum): 7.7 min on 16 vCPUs (AMD EPYC).", "Together these used 12 vCPU-hours and 19 s of an H100.", "These runs were for 3 cuts of its faces together."]}}